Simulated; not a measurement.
{"formula": "Cs3SrAs2O6", "space_group": "P-3m1", "property": "Bader charges", "method": {"name": "r²SCAN, with Bader's analysis of the density", "program": "our DFT code", "known_error": "In our tests on over 100 crystals, our DFT code's and VASP's mean charges of an element differed by 0.01 e in the median, and by about 0.3 e at most, in perchlorates, where our DFT code's match a calculation with all the electrons."}, "notes": ["A Bader charge is not an oxidation state: in a salt it's usually smaller, and in an alloy it also counts how the atoms share the space.", "Our own script averages the atoms' charges, and gives any maximum of the density on a bond between two like atoms of a non-metal or metalloid to those atoms.", "Electrons between the atoms, as in an electride, count as an atom's unless the density has a maximum there.", "The remaining notes are on the crystal's structure and ground state.", "Without a U, r²SCAN can turn an insulating oxide or halide with moments into a metal.", "r²SCAN can give a metal moments that are too large, or that the real one lacks, and can choose the wrong order."], "caution": "The crystal's structure or ground state is in some doubt; see the notes after the results.", "values": {"mean_charges_e": {"Cs": 0.84, "Sr": 1.67, "As": 1.77, "O": -1.29}, "mean_basin_volumes_Å3": {"Cs": 35.6, "Sr": 17.0, "As": 21.9, "O": 16.9}}, "structure": {"cell": {"a": 6.316, "c": 7.781}, "sites": [["Cs", "1a", 0, 0, 0], ["Cs", "2d", "1/3", "2/3", 0.3198], ["Sr", "1b", 0, 0, 0.5], ["As", "2d", "1/3", "2/3", 0.7738], ["O", "6i", 0.1873, 0.8127, 0.6869]], "relaxed_in": "r²SCAN", "starting_structure": "a calculated one from the Alexandria database"}, "ground_state": {"method": "r²SCAN", "program": "our DFT code", "energy_above_hull_meV_per_atom": 82, "magnetic_order": "ferromagnetic", "kind_of_order_is_decided_in_this_method": false}, "notes_on_the_results": {"notes": ["The remaining notes are on the crystal's structure and ground state.", "The magnetic order is undecided, since a rougher run with opposed spins, which are slight within the atomic spheres, ended near or below parallel spins and wasn't followed up.", "The ground state's Fermi level lies about 0.3 eV below a gap of about 3.4 eV, with 1 hole between them for every 12 atoms."]}, "run_times": {"this_property": ["Our DFT code, r²SCAN single point with Bader charges (12 atoms, 448 k-points, spin-polarised): 36 s on 16 vCPUs (Intel Xeon)."]}}